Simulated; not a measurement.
{"formula": "RbLaP2S6", "space_group": "P2_1/c", "property": "electric field gradients and quadrupole couplings", "method": {"name": "r²SCAN+rVV10", "program": "dft", "known_error": "In our tests on 74 crystals, 83 quadrupole couplings of various elements lay typically 10% from the measured ones, and within 25% four times in five, though small ones can be far off."}, "notes": ["The gradients are for atoms at rest. Vzz is the tensor's principal value of largest size. A coupling is the size of eQVzz/h, for the isotope's tabulated quadrupole moment Q (Stone, IAEA, INDC(NDS)-0833, 2021). A site's number counts its element's sites in the structure's order.", "The remaining notes are on the crystal's structure and ground state.", "The gap in r²SCAN+rVV10 is typically 20 to 30% too narrow, by our tests."], "structure": {"cell": {"a": 12.247, "b": 7.509, "c": 11.477, "beta": 108.94}, "sites": [["Rb", "4e", 0.1211, 0.0786, 0.3701], ["La", "4e", 0.3554, 0.6043, 0.5997], ["P", "4e", 0.217, 0.6228, 0.2746], ["P", "4e", 0.3299, 0.1002, 0.7563], ["S", "4e", 0.1236, 0.5294, 0.3753], ["S", "4e", 0.1367, 0.7136, 0.1028], ["S", "4e", 0.227, 0.2159, 0.1463], ["S", "4e", 0.3328, 0.6918, 0.8675], ["S", "4e", 0.4102, 0.187, 0.931], ["S", "4e", 0.4447, 0.517, 0.1846]], "relaxed_in": "r²SCAN+rVV10", "starting_structure": "a calculated one from the Open Quantum Materials Database"}, "values": {"sites": {"Rb": {"Vzz_1e21_V_per_m2": 1.91, "asymmetry": 0.23, "isotope": "87Rb", "quadrupole_coupling_size_MHz": 6.18, "highest_NQR_line_MHz": 3.12}, "La": {"Vzz_1e21_V_per_m2": 3.85, "asymmetry": 0.71, "Vzz_axis": "at 78° to its shortest bond (to S)", "isotope": "139La", "quadrupole_coupling_size_MHz": 19.2, "highest_NQR_line_MHz": 3.89}, "P1": {"Vzz_1e21_V_per_m2": 0.73, "asymmetry": 0.63}, "P2": {"Vzz_1e21_V_per_m2": -1.44, "asymmetry": 0.29}, "S1": {"Vzz_1e21_V_per_m2": 16.9, "asymmetry": 0.23, "isotope": "33S", "quadrupole_coupling_size_MHz": 28.4, "highest_NQR_line_MHz": 14.3}, "S2": {"Vzz_1e21_V_per_m2": 17.4, "asymmetry": 0.19, "isotope": "33S", "quadrupole_coupling_size_MHz": 29.2, "highest_NQR_line_MHz": 14.7}, "S3": {"Vzz_1e21_V_per_m2": 18.5, "asymmetry": 0.27, "isotope": "33S", "quadrupole_coupling_size_MHz": 31.0, "highest_NQR_line_MHz": 15.7}, "S4": {"Vzz_1e21_V_per_m2": 16.4, "asymmetry": 0.3, "isotope": "33S", "quadrupole_coupling_size_MHz": 27.5, "highest_NQR_line_MHz": 13.9}, "S5": {"Vzz_1e21_V_per_m2": 17.4, "asymmetry": 0.27, "isotope": "33S", "quadrupole_coupling_size_MHz": 29.1, "highest_NQR_line_MHz": 14.7}, "S6": {"Vzz_1e21_V_per_m2": 17.4, "asymmetry": 0.32, "isotope": "33S", "quadrupole_coupling_size_MHz": 29.3, "highest_NQR_line_MHz": 14.9}}}, "ground_state": {"method": "r²SCAN+rVV10", "program": "dft", "energy_above_hull_meV_per_atom": 0, "magnetic_order": "none"}, "run_times": {"this_property": ["r²SCAN+rVV10 single point with electric field gradients (40 atoms, 50 k-points): 35 s on 16 vCPUs (Intel Xeon)."]}}